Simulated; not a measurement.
{"formula": "BaMg9Zn3", "space_group": "C2/m", "property": "plasma frequency and Fermi velocity", "method": {"name": "r²SCAN", "program": "The DFT code and BoltzTraP2 26.3.1", "known_error": "In our tests on 28 metals, its plasma frequencies missed the measured ones by 13% in the median and were mostly too high, most of all in the magnets Fe and FeSn, at 1.7 and 2.6 times the measured."}, "notes": ["BoltzTraP2 interpolated the bands from 4599 irreducible k-points. The sums over the Fermi surface are at 300 K, without spin–orbit coupling. The plasma frequency is Drude's, unscreened. All electrons are taken to have one mean free path λ, which isn't calculated. Correlations that make electrons heavier are left out."], "structure": {"cell": {"a": 5.615, "b": 14.484, "c": 7.588, "beta": 109.87}, "sites": [["Ba", "2a", 0, 0, 0], ["Mg", "2c", 0, 0, 0.5], ["Mg", "8j", 0.0975, 0.3864, 0.2181], ["Mg", "8j", 0.164, 0.1805, 0.3461], ["Zn", "2d", 0, 0.5, 0.5], ["Zn", "4e", 0.25, 0.25, 0]], "relaxed_in": "r²SCAN", "starting_structure": "a calculated one from the Alexandria database"}, "values": {"plasma_frequency_eV": 4.17, "rms_fermi_velocity_1e5_m_per_s": 6.43, "resistivity_times_mean_free_path_1e-16_ohm_m2": 20.0, "lowest_plasma_frequency_eV": 3.58, "highest_plasma_frequency_eV": 5.01, "resistivity_times_mean_free_path_along_best_axis_1e-16_ohm_m2": 14.9, "resistivity_times_mean_free_path_along_worst_axis_1e-16_ohm_m2": 25.0}, "ground_state": {"method": "r²SCAN", "program": "dft", "energy_above_hull_meV_per_atom": 28, "magnetic_order": "none"}, "notes_on_the_results": {"notes": ["The plasma frequency is 5.01 eV at 6° from a, 3.76 at 6° from the normal to the ab plane and 3.58 along b, with a root mean square of 4.17. On their own k-mesh, these sums have 0.36 states per eV and atom at the Fermi level.", "The resistivity times λ is 14.9 × 10⁻¹⁶ Ω m² at 8° from a, 23.1 at 8° from the normal to the ab plane and 25.0 along b, with a harmonic mean of 20.0."]}, "run_times": {"this_property": ["r²SCAN single point with band energies, 10 runs (13 atoms, 192 k-points): from 10 s (bands at 97 k-points) to 1.7 min (bands at 2,299 k-points) on 16 vCPUs, summing to 5.8 min.", "BoltzTraP2, band interpolation and Boltzmann transport, 4 runs (13 atoms, 7 bands): from 3 s (97 irreducible k-points) to 17 s (1,646 irreducible k-points) on 4 vCPUs (AMD EPYC), summing to 35 s.", "BoltzTraP2, band interpolation and Boltzmann transport (13 atoms, 7 bands, 4,599 irreducible k-points): 47 s on 32 vCPUs (AMD EPYC).", "Together these used 2.0 vCPU-hours."]}}